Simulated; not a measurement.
{"formula": "VPdPt6", "space_group": "P4/mmm", "property": "phonon-limited electrical resistivity", "method": {"name": "An attempt at harmonic phonons and their coupling to each spin's electrons by linear response in PBEsol, without spin–orbit coupling", "program": "dft", "known_error": "It leaves out magnons and disorder of the spins, and in our tests it gave 0.24 to 0.79 times the measured resistivities of seven magnets that are ordered at 300 K, and Fe's current a polarisation of 21%, against 77% measured in a film (arXiv:2412.20531)."}, "notes": ["It's in PBEsol since we don't run r²SCAN's linear response on magnets.", "The remaining notes are on the crystal's structure and ground state.", "r²SCAN can give a metal moments that are too large, or that the real one lacks, and can choose the wrong order."], "values": {"resistivity_300K_microohm_cm": null}, "structure": {"cell": {"a": 3.9, "c": 7.844}, "sites": [["V", "1a", 0, 0, 0], ["Pd", "1b", 0, 0, 0.5], ["Pt", "1c", 0.5, 0.5, 0], ["Pt", "1d", 0.5, 0.5, 0.5], ["Pt", "4i", 0, 0.5, 0.2412]], "relaxed_in": "r²SCAN", "starting_structure": "a calculated one from the Alexandria database"}, "ground_state": {"method": "r²SCAN", "program": "dft", "energy_above_hull_meV_per_atom": 0, "magnetic_order": "antiferromagnetic"}, "notes_on_the_results": {"notes": ["No value is given. PBEsol loses its moments, so the response would be of another state than the ground state's. Either state may be the real one."]}, "run_times": {"this_property": ["PBEsol single point (32 atoms, 25 k-points, spin-polarised): 44 s on 4 vCPUs (Intel Xeon).", "PBEsol single point, 2 runs (32 atoms, 243 k-points): 14 s and 94 s (spin-polarised) on 16 vCPUs (Intel Xeon).", "PBEsol relaxation, 2 runs (32 atoms, 100 k-points): 19 s (3 steps) and 99 s (spin-polarised, 6 steps) on 16 vCPUs (Intel Xeon).", "Together these used 63 vCPU-minutes."]}}